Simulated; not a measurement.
{"conductor": "TaN (WC type)", "boundary": "(41-54) twin boundary", "disorientation_deg": 78, "series": ["The resistance of grain boundaries in TaN (WC type): twins by 180° about the boundary's normal", "The resistance of the (41-54) twin boundary in WC type conductors"], "method": "Landauer transmission at zero bias between two semi-infinite perfect crystals, from plane-wave PAW DFT in our DFT code, in r²SCAN, PBEsol and LAK (the meta-GGA of Lebeda, Aschebrock and Kümmel), all on one structure. The junction's potential comes from a slab of 622 atoms, with about 25 Å or more of each crystal, k-points that span 38 Å or more, Fermi–Dirac occupations at 300 K and no search for lower electronic states. Each crystal's potential comes from a bulk run of its own. The plane waves fade out smoothly around 510 eV in r²SCAN, 480 eV in PBEsol and 570 eV in LAK. The conductance per area, G, is averaged over the electrons' energies at 300 K, with the atoms at rest, and is summed over 781 inequivalent k-points in r²SCAN, which the program refined. With G₁ and G₂ the perfect crystals' ballistic conductances, the specific resistance is 1/G − (1/G₁ + 1/G₂)/2, a formula that takes the arriving electrons' directions to be randomised. 1 fΩ m² is 10⁻¹⁵ Ω m². In r²SCAN, PBEsol and LAK we left out the program's second self-consistent run, at 300 K and on refined k-points.", "structure_found_by": "The clean boundary is flat, ordered and at 0 K. 6,066 trials on interatomic potentials, ranked by the learned potential PET-MAD, proposed its forms, at the crystal's own composition. r²SCAN relaxed the best in a periodic bicrystal, whose boundaries are about 13 Å apart, and this is the lowest that ended soundly, or the simplest that ties with it. It was then set between two perfect crystals at r²SCAN's lattice, which were held at the offset of that bicrystal's grains, and r²SCAN relaxed the 19 Å between them again, in a slab with about 7 Å or more of each.", "tests": "On 15 ordered grain boundaries in 11 conductors, 25 Å of each crystal in the slab changed the resistance by at most 0.5%. Relaxing a region about 10 Å thicker around each of those boundaries changed its resistance by at most 2%. As a second code, SIESTA with TBtrans repeated 200 of our smaller ordered boundaries in PBEsol, on the same structures and by the same formula. Of those, 95 had a guest, and 183 were drawn at random. It gave no result on 2 more. Our DFT code's whole resistance differed from SIESTA's by a median 1.3%, and by at most 20%.", "lab_check": "We found no usable measurement of the resistance of a boundary or fault in such a compound. On elemental metals' clean boundaries this method missed its lab check, as in earlier studies, since real polycrystals resisted up to several times as much.", "doubts": ["Some of these results are doubtful; see the notes after them."], "results": {"r²SCAN": {"specific_resistance_fOhm_m2": 67.0, "conductance_per_fOhm_m2": 0.0101, "perfect_crystal's_ballistic_conductance_per_fOhm_m2": 0.0313, "percent_of_channels_reflected": 67.7, "program's_estimate_of_the_k_sum's_error_in_the_conductance_percent": 1.0}, "PBEsol": {"specific_resistance_fOhm_m2": 46.8, "conductance_per_fOhm_m2": 0.01409, "perfect_crystal's_ballistic_conductance_per_fOhm_m2": 0.0413, "percent_of_channels_reflected": 65.9, "program's_estimate_of_the_k_sum's_error_in_the_conductance_percent": 1.0}, "LAK": {"specific_resistance_fOhm_m2": 73.7, "conductance_per_fOhm_m2": 0.008863, "perfect_crystal's_ballistic_conductance_per_fOhm_m2": 0.0255, "percent_of_channels_reflected": 65.3, "program's_estimate_of_the_k_sum's_error_in_the_conductance_percent": 1.0}, "PBEsol+SOC": {"no_result": "It ran out of memory."}}, "range_across_methods_as_percent_of_their_mean": 43.1, "resistivity_that_one_such_boundary_across_a_line_every_10_nm_would_add_uOhm_cm": {"r²SCAN": 670, "PBEsol": 468, "LAK": 737}, "copper_calculated_likewise": {"boundary": "Σ5 (210)[001] symmetric tilt boundary", "specific_resistance_fOhm_m2": {"r²SCAN": 0.142, "PBEsol": 0.14, "LAK": 0.146}, "this_boundary's_over_that": {"r²SCAN": 470, "PBEsol": 330, "LAK": 500}}, "the_boundary": {"about": "In r²SCAN, for the clean boundary in the periodic bicrystal. A bond joins unlike atoms within 2.78 Å. An atom is disturbed if its neighbours lie, as a root mean square, over a tenth of the shortest bond from their places in either grain.", "lattice_constants_A": [2.937, 2.937, 2.885], "energy_J_m2": 3.455, "excess_volume_A3_per_A2": 0.7, "repeat's_area_A2": 98.0, "the_boundary's_plane_is": "no mirror or glide plane", "disturbed_atoms_per_nm2": 56.1, "net_bonds_missing_per_nm2": 24.5, "shortest_distances_A": {"bicrystal": {"N–N": 2.52, "N–Ta": 1.99, "Ta–Ta": 2.78}, "bulk": {"N–N": 2.88, "N–Ta": 2.23, "Ta–Ta": 2.88}}}, "its_electrons": {"method": "r²SCAN", "percent_reflected_at_0.15_eV_below_the_Fermi_level_at_it_and_0.15_eV_above": [52, 69, 91], "least_and_most_Bader_charge_e": {"between_the_crystals": {"N": [-1.74, -1.6], "Ta": [1.23, 2.22]}, "in_the_lower_crystal": {"N": -1.66, "Ta": 1.66}}}, "structure": {"repeat_in_the_plane_A": [[8.2328, 0.0, 0.0], [1.9484, 11.8992, 0.0]], "lower_crystal": {"fills_the_heights_below_A": 3.135, "vectors_A": [[4.1164, 0.0, 0.0], [1.9484, 11.8992, 0.0], [-1.0474, 2.7079, 0.4398]], "atoms_A": [["Ta", 3.159, 9.377, 4.234], ["N", 3.195, 9.034, 6.433]]}, "atoms_between_A": [["N", 4.243, 1.974, 3.357], ["N", 8.359, 1.974, 3.356], ["Ta", 5.253, 3.959, 3.353], ["Ta", 1.136, 3.958, 3.351], ["N", 3.196, 4.682, 3.789], ["N", 7.311, 4.682, 3.79], ["Ta", 4.208, 6.672, 3.79], ["Ta", 8.323, 6.672, 3.789], ["N", 2.151, 7.4, 4.228], ["N", 6.267, 7.4, 4.23], ["Ta", 3.163, 9.384, 4.238], ["Ta", 7.278, 9.385, 4.238], ["N", 9.335, 10.112, 4.679], ["N", 5.22, 10.111, 4.68], ["Ta", 0.164, 0.185, 4.685], ["Ta", 4.281, 0.186, 4.686], ["N", 6.338, 0.907, 5.124], ["N", 2.222, 0.909, 5.123], ["Ta", 7.347, 2.885, 5.115], ["Ta", 3.232, 2.886, 5.116], ["N", 5.29, 3.608, 5.55], ["N", 1.176, 3.607, 5.543], ["Ta", 6.301, 5.603, 5.542], ["Ta", 2.185, 5.6, 5.535], ["N", 4.249, 6.329, 5.975], ["N", 8.361, 6.332, 5.972], ["Ta", 5.264, 8.324, 5.993], ["Ta", 9.37, 8.321, 5.984], ["N", 3.205, 9.051, 6.431], ["N", 7.319, 9.055, 6.437], ["Ta", 4.213, 11.026, 6.458], ["Ta", 8.324, 11.025, 6.461], ["Ta", 1.205, 1.813, 6.89], ["N", 2.151, 11.749, 6.903], ["Ta", 5.328, 1.819, 6.895], ["N", 6.267, 11.75, 6.91], ["Ta", 8.395, 4.527, 7.277], ["Ta", 4.283, 4.532, 7.298], ["N", 7.39, 2.536, 7.317], ["N", 3.272, 2.542, 7.319], ["Ta", 3.241, 7.246, 7.714], ["N", 2.225, 5.26, 7.706], ["N", 6.336, 5.255, 7.723], ["Ta", 7.352, 7.25, 7.735], ["N", 9.409, 7.989, 8.154], ["N", 5.318, 7.968, 8.169], ["Ta", 2.199, 9.952, 8.211], ["Ta", 6.316, 9.967, 8.25], ["N", 8.373, 10.689, 8.688], ["N", 4.241, 10.692, 8.691], ["Ta", 3.302, 0.763, 8.697], ["Ta", 7.441, 0.755, 8.712], ["Ta", 2.249, 3.47, 9.037], ["Ta", 6.382, 3.488, 9.044], ["N", 5.366, 1.511, 9.12], ["N", 1.239, 1.461, 9.148], ["Ta", 1.193, 6.216, 9.425], ["N", 8.451, 4.186, 9.454], ["N", 4.313, 4.22, 9.497], ["Ta", 5.34, 6.179, 9.518], ["N", 7.424, 6.881, 9.829], ["N", 3.282, 6.904, 9.845], ["Ta", 4.308, 8.85, 9.914], ["Ta", 8.373, 8.908, 9.988], ["N", 2.325, 9.567, 10.265], ["N", 6.389, 9.656, 10.447], ["Ta", 7.336, 11.621, 10.479], ["Ta", 3.243, 11.529, 10.574], ["N", 3.411, 0.507, 10.821], ["Ta", 8.463, 2.414, 10.882], ["Ta", 4.365, 2.456, 10.894], ["N", 7.547, 0.472, 10.912], ["N", 6.516, 3.222, 11.085], ["N", 2.33, 3.21, 11.098], ["Ta", 3.222, 5.146, 11.176], ["Ta", 7.486, 5.149, 11.176], ["N", 1.181, 6.048, 11.566], ["Ta", 2.31, 7.858, 11.573], ["N", 8.808, 8.714, 12.053], ["N", 3.692, 10.985, 12.609], ["Ta", 4.597, 9.129, 12.771], ["Ta", 7.284, 9.847, 12.775], ["Ta", 3.38, 0.308, 12.855], ["Ta", 5.227, 6.186, 12.898], ["N", 6.3, 7.939, 12.945], ["Ta", 6.922, 0.465, 12.962], ["Ta", 6.065, 3.236, 13.061], ["Ta", 2.014, 3.022, 13.082], ["N", 7.152, 5.195, 13.205], ["N", 3.205, 5.161, 13.221], ["Ta", 8.244, 7.092, 13.297], ["N", 8.233, 2.297, 13.382], ["N", 4.097, 2.435, 13.397], ["Ta", 1.887, 9.665, 13.906], ["N", 7.091, 11.638, 13.946], ["Ta", 2.941, 6.889, 14.43], ["N", 8.208, 8.94, 14.488], ["N", 3.821, 8.894, 14.613], ["Ta", 8.165, 4.216, 14.738], ["Ta", 4.011, 4.191, 14.844], ["N", 9.184, 6.16, 14.876], ["N", 4.917, 6.159, 14.998], ["Ta", 0.875, 1.374, 15.176], ["Ta", 5.022, 1.436, 15.187], ["N", 1.938, 3.41, 15.252], ["N", 6.073, 3.477, 15.276], ["Ta", 7.977, 10.662, 15.675], ["N", 2.96, 0.697, 15.705], ["N", 7.058, 0.753, 15.728], ["Ta", 3.908, 10.64, 15.76], ["Ta", 9.005, 7.948, 16.159], ["N", 1.84, 9.942, 16.156], ["Ta", 4.975, 7.962, 16.175], ["N", 5.971, 9.935, 16.253], ["Ta", 1.873, 5.238, 16.589], ["Ta", 6.005, 5.265, 16.599], ["N", 2.876, 7.23, 16.621], ["N", 6.982, 7.237, 16.7], ["N", 8.049, 4.508, 16.992], ["Ta", 7.04, 2.528, 16.985], ["Ta", 2.914, 2.498, 16.99], ["N", 3.938, 4.504, 17.045], ["N", 0.849, 1.79, 17.418], ["N", 4.978, 1.804, 17.436], ["Ta", 10.015, 11.725, 17.437], ["Ta", 5.912, 11.717, 17.46], ["N", 7.968, 11.0, 17.897], ["Ta", 2.829, 9.008, 17.911], ["N", 3.844, 10.989, 17.906], ["Ta", 6.953, 9.019, 17.93], ["Ta", 3.887, 6.3, 18.35], ["Ta", 8.001, 6.303, 18.359], ["N", 9.013, 8.288, 18.356], ["N", 4.893, 8.284, 18.349], ["Ta", 0.82, 3.585, 18.767], ["N", 1.832, 5.571, 18.79], ["N", 5.944, 5.568, 18.79], ["Ta", 4.935, 3.587, 18.772], ["N", 6.994, 2.865, 19.208], ["N", 2.874, 2.861, 19.21], ["Ta", 5.977, 0.889, 19.214], ["Ta", 1.858, 0.885, 19.214], ["N", 8.036, 0.165, 19.657], ["N", 3.919, 0.163, 19.664], ["Ta", 8.973, 10.082, 19.666], ["Ta", 4.852, 10.08, 19.672], ["N", 2.794, 9.352, 20.11], ["N", 6.916, 9.355, 20.117], ["Ta", 1.788, 7.366, 20.109], ["Ta", 5.902, 7.366, 20.115], ["N", 3.844, 6.639, 20.549], ["N", 7.964, 6.641, 20.55], ["Ta", 2.835, 4.653, 20.541], ["Ta", 6.953, 4.654, 20.542], ["N", 4.893, 3.931, 20.981], ["N", 0.778, 3.93, 20.979], ["Ta", 3.881, 1.95, 20.978], ["Ta", 7.998, 1.952, 20.976], ["N", 5.94, 1.228, 21.421], ["N", 1.823, 1.227, 21.421], ["Ta", 6.877, 11.146, 21.423], ["Ta", 2.759, 11.146, 21.423], ["N", 8.935, 10.42, 21.866], ["N", 4.817, 10.419, 21.868], ["Ta", 7.924, 8.436, 21.867], ["Ta", 3.807, 8.435, 21.866]], "upper_crystal": {"fills_the_heights_above_A": 22.084, "vectors_A": [[-4.1164, 0.0, 0.0], [-1.9484, -11.8992, 0.0], [1.0474, -2.7079, 0.4398]], "atoms_A": [["Ta", 7.023, 2.522, 17.027], ["N", 6.986, 2.865, 19.226]]}}, "notes_on_the_results": {"doubts": ["Few or none of the search's random starts led straight to this form, so a lower one may well exist.", "In r²SCAN, PBEsol and LAK: a crystal has few channels. "]}, "run_times": ["r²SCAN relaxation between two leads, in our DFT code (294 atoms): 72 s on one H100.", "transmission in our DFT code, with no result as it ran out of memory, 16 runs: 5 to 252 s each on one H100.", "r²SCAN transmission in our DFT code, in which at least one calculation stopped for want of memory, 3 runs: 3 to 4 s each on 32 vCPUs (AMD EPYC).", "PBEsol transmission in our DFT code, in which at least one calculation stopped for want of memory, 3 runs: 3 to 4 s each on 32 vCPUs (AMD EPYC).", "LAK transmission in our DFT code, in which at least one calculation stopped for want of memory, 4 runs: 3 to 2,414 s each on 32 vCPUs (AMD EPYC, Intel Xeon).", "PBEsol+SOC transmission in our DFT code, in which at least one calculation stopped for want of memory, 6 runs: 2 to 9 s each on 32 vCPUs (AMD EPYC, Intel Xeon).", "r²SCAN transmission in our DFT code (622 atoms): 5,544 s on one H100.", "PBEsol transmission in our DFT code (622 atoms): 4,214 s on one H100.", "LAK transmission in our DFT code (622 atoms): 7,123 s on one H100."]}